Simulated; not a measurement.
{"formula": "Na3SbO3", "space_group": "I-43m", "property": "point defect", "of": {"defect": "Cr on Sb's site"}, "method": {"name": "HSE06 supercell at one k-point, with the atoms held where r²SCAN left them after a search in PBEsol, and corrected for its size", "program": "VASP 6.6.1, with our DFT code for the band gap and the permittivities, and pydefect 0.10.1 for the correction", "known_error": "Twelve levels of V to Ni in five semiconductors, none an oxide or halide, lay 0.2 eV too near the valence band on average and up to 0.75."}, "notes": ["Only the nearest neighbours are listed, so longer bonds may be left out.", "The remaining notes are on the crystal's structure and ground state.", "The gap in r²SCAN is typically 20 to 30% too narrow, by our tests."], "caution": "Some of these results are doubtful; see the notes after them.", "structure": {"cell": {"a": 9.465}, "sites": [["Na", "24g", 0.1216, 0.1216, 0.3972], ["Sb", "8c", 0.3547, 0.3547, 0.3547], ["O", "24g", 0.1304, 0.1304, 0.6486]], "relaxed_in": "r²SCAN", "starting_structure": "a calculated one from the Materials Project"}, "values": {"host_band_gap_eV": 4.08, "stable_charges": [1, 0, -1], "transition_levels": [{"charges": "+1/0", "above_valence_band_eV": 0.98, "below_conduction_band_eV": 3.11}, {"charges": "0/-1", "above_valence_band_eV": 3.36, "below_conduction_band_eV": 0.73}]}, "ground_state": {"method": "r²SCAN", "program": "our DFT code", "energy_above_hull_meV_per_atom": 0, "magnetic_order": "none"}, "notes_on_the_results": {"notes": ["Charges from +3 to −1 were calculated, in a supercell of 56 atoms whose images lie 9.5 Å apart. There, at one mean-value k-point, away from Γ, VASP relaxed 23 defect structures with PBEsol, and then, with r²SCAN, the best at each charge that the defect held. A relaxation stops, often at its first step in the second functional, once it is predicted to gain under 4 meV more in the first or 8 meV in the second, and that gain is counted. One that runs out of steps may have up to 50 meV left. The size correction (after Kumagai and Oba) uses a static permittivity of 6.5.", "VASP then ran HSE06 on four of the defect's structures and on the perfect cell, with the atoms held. Those are the states that were stable in r²SCAN or might become so, with any other spin that lay lowest in PBEsol but that neither of the two could hold, and the hybrid hasn't tested any other charge. The valence-band top is the perfect cell's highest level, moved by r²SCAN's step from its k-point to the true top, and the gap of 4.1 eV is HSE06's by our DFT code. These values leave out spin–orbit coupling, which narrows the ground state's gap by 0.05 eV.", "As the Fermi level rises through the gap, the defect's charge goes from +1 to 0, then −1. (+1/0) lies 0.98 eV above the valence-band top and 3.11 eV below the conduction-band bottom. (0/−1) lies 3.36 eV above the valence-band top and 0.73 eV below the conduction-band bottom.", "Counting from the valence-band top, the study from r²SCAN's energies, in the same gap, has (+1/0) at 1.20 eV; (0/−1) at 3.23 eV.", "At a charge of +1, with two unpaired electrons and 90% of the atoms' spin on one Cr, it has 3 O at 1.68 to 1.72 Å, where Sb had 3 O at 1.96 Å, and lies 0.5 Å off the site. At a charge of 0, with three unpaired electrons and 98% of the atoms' spin on one Cr, it has 3 O at 1.78 Å, where Sb had 3 O at 1.96 Å, and lies 0.5 Å off the site. At a charge of −1, with two unpaired electrons and 92% of the atoms' spin on one Cr, it has 3 O at 1.79 Å, where Sb had 3 O at 1.96 Å, and lies 0.5 Å off the site.", "At a charge of +3 and +1 at least one starting structure didn't settle, or rearranged the whole cell, and is left out. Where Cr has a partly filled d or f shell, its levels are less sure, since its structures and spins come from semilocal functionals, and a hybrid too can misplace such a shell.", "In r²SCAN another spin lay about as low at a charge of +1. The hybrid may not have been run with that spin, so such a charge may be more stable than it seems here.", "HSE06 often makes so wide a gap too narrow, by a few tenths of an eV or, in the widest, by over 2 eV, so levels may lie further from one edge or both than is given, and one just inside the true gap may be missed."]}, "run_times": {"this_property": ["Our DFT code, HSE06 single point with band energies (28 atoms, 3×3×3 k-mesh, bands at 2 k-points): 69 s on 16 vCPUs (AMD EPYC).", "Our DFT code, r²SCAN single point with band energies (28 atoms, 4×4×4 k-mesh, bands at 4 k-points): 17 s on 4 vCPUs (AMD EPYC).", "Our DFT code, r²SCAN DFPT Γ-point phonons, permittivity and Born charges with their ground state (28 atoms, 3×3×3 k-mesh, further k-points of its own for the field's response): 50 s on 16 vCPUs (AMD EPYC).", "pydefect, finite-size charge corrections, 25 runs: 1 to 5 s each on 4 vCPUs, summing to 61 s.", "Its runs, timed or not, include those on the perfect crystal, and the semilocal search for the defect's structures."]}}